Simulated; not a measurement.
{"formula": "Co2(OH)3Br", "space_group": "C2/m", "property": "Bader charges", "method": {"name": "r²SCAN+U (U = 2.3 eV on Co), with Bader's analysis of the density", "program": "our DFT code", "known_error": "In our tests on over 100 crystals, our DFT code's and VASP's mean charges of an element differed by 0.01 e in the median, and by about 0.3 e at most, in perchlorates, where our DFT code's match a calculation with all the electrons."}, "notes": ["A Bader charge is not an oxidation state: in a salt it's usually smaller, and in an alloy it also counts how the atoms share the space.", "Our own script averages the atoms' charges, and gives any maximum of the density on a bond between two like atoms of a non-metal or metalloid to those atoms.", "The remaining notes are on the crystal's structure and ground state.", "In our tests on oxides, the gap in r²SCAN with a U missed measured ones by 0.5 eV on average, and was about as often too wide as too narrow.", "r²SCAN+U can choose the wrong magnetic order, or give one to a crystal that really has none.", "With a U, an order of the d orbitals can distort a crystal far more than it really does."], "caution": "The crystal's structure or ground state is in some doubt; see the notes after the results.", "values": {"mean_charges_e": {"Co": 1.38, "O": -1.28, "H": 0.57, "Br": -0.65}, "mean_basin_volumes_Å3": {"Co": 10.3, "O": 14.4, "H": 2.5, "Br": 31.4}}, "structure": {"cell": {"a": 10.522, "b": 7.024, "c": 6.313, "beta": 117.56}, "sites": [["Co", "2a", 0, 0, 0], ["Co", "2c", 0, 0, 0.5], ["Co", "4e", 0.25, 0.25, 0], ["O", "4i", 0.2303, 0, 0.1526], ["O", "8j", 0.037, 0.1907, 0.7726], ["H", "4i", 0.2727, 0, 0.3249], ["H", "8j", 0.0279, 0.2978, 0.2709], ["Br", "4i", 0.2898, 0, 0.7078]], "relaxed_in": "r²SCAN+U (U = 2.3 eV on Co)", "starting_structure": "a calculated one from the Materials Cloud three-dimensional crystals database, as copied in the data set Massive Atomic Diversity"}, "ground_state": {"method": "r²SCAN+U", "program": "our DFT code", "energy_above_hull_meV_per_atom": 0, "magnetic_order": "ferrimagnetic", "kind_of_order_is_decided_in_this_method": false}, "notes_on_the_results": {"notes": ["The remaining notes are on the crystal's structure and ground state.", "The crystal's structure is within 0.1 Å of space group R-3m.", "The crystal's relaxation began in space group R-3m with 18 atoms in the primitive cell, and didn't keep that symmetry.", "The magnetic order is undecided, since the lowest states are too close to rank with confidence.", "The gap depends on the order: in r²SCAN+U and on the same k-points, another state, with opposed spins and no net moment, has a gap that is 0.24 eV wider."]}, "run_times": {"this_property": ["Our DFT code, r²SCAN+U single point with Bader charges (18 atoms, 192 k-points, spin-polarised): 38 s on 16 vCPUs (AMD EPYC)."]}}